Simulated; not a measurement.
{"formula": "C7H14ClN10O6Pr", "space_group": "P-1", "property": "band gap", "method": {"name": "HSE06, without phonons or spin–orbit coupling", "program": "our DFT code", "known_error": "In our tests on crystals other than halides to which it gave 4 to 6 eV, HSE06 missed 14 measured band gaps by 0.4 eV on average, nearly always too narrow, and 28 edges of absorption by as much, either way."}, "notes": ["Real 4f levels can lie within the gap, and absorb light below it.", "Coordinates of k are in the reciprocal axes of the conventional cell.", "The remaining notes are on the crystal's structure and ground state.", "Pr is calculated as trivalent, with its 4f electrons held in the core, so their moment and levels are left out. Its PAW file is pslibrary's, regenerated with an added f projector that was set by agreement with VASP.", "Pr's filled 4f level can really lie above the anions' bands, and narrow the gap greatly. Pr₂O₃'s measured optical gap is 3.9 eV (quoted by Boust et al., arXiv:2110.00400), while in our test HSE06 gave 5.3 with Pr's 4f shell frozen."], "caution": "The crystal's structure or ground state is in some doubt; see the notes after the results.", "values": {"band_gap_eV": 5.33, "gap_type": "indirect, but nearly direct", "valence_top_at": "zone-boundary point k = (0.5, 0, 0)", "conduction_bottom_at": "Γ", "least_direct_gap_eV": 5.34, "least_direct_gap_at": "zone-boundary point k = (0.5, 0, 0.5)"}, "structure": {"cell": {"a": 8.941, "b": 9.946, "c": 9.567, "alpha": 66.59, "beta": 72.77, "gamma": 86.95}, "sites": [["Pr", "2i", 0.1038, 0.0637, 0.1656], ["C", "2i", 0.0759, 0.7952, 0.5419], ["C", "2i", 0.1224, 0.7707, 0.0226], ["C", "2i", 0.1585, 0.6675, 0.6345], ["C", "2i", 0.2385, 0.6734, 0.0971], ["C", "2i", 0.3005, 0.0302, 0.5853], ["C", "2i", 0.3234, 0.5626, 0.4419], ["C", "2i", 0.3731, 0.5526, 0.909], ["O", "2i", -0.0202, 0.8543, 0.6209], ["O", "2i", 0.0855, 0.7503, 0.9157], ["O", "2i", 0.0684, 0.8688, 0.0722], ["O", "2i", 0.115, 0.8342, 0.3932], ["O", "2i", 0.1692, 0.069, 0.6883], ["O", "2i", 0.2838, 0.1278, 0.8915], ["N", "2i", 0.1136, 0.4318, 0.6276], ["N", "2i", 0.1922, 0.4224, 0.1309], ["N", "2i", 0.1842, 0.3595, 0.5452], ["N", "2i", 0.1998, 0.561, 0.5649], ["N", "2i", 0.241, 0.3452, 0.0484], ["N", "2i", 0.2752, 0.5539, 0.0466], ["N", "2i", 0.3139, 0.435, 0.4289], ["N", "2i", 0.3539, 0.42, 0.9098], ["N", "2i", 0.4376, 0.6711, 0.355], ["N", "2i", 0.468, 0.6663, 0.7909], ["H", "2i", 0.0845, 0.6108, 0.7564], ["H", "2i", 0.1567, 0.1761, 0.6289], ["H", "2i", 0.1856, 0.6272, 0.226], ["H", "2i", 0.2381, 0.1039, 0.8216], ["H", "2i", 0.2663, 0.7121, 0.6374], ["H", "2i", 0.2717, 0.0331, 0.4812], ["H", "2i", 0.3462, 0.7397, 0.0673], ["H", "2i", 0.3284, 0.9204, 0.6539], ["H", "2i", 0.3809, 0.0776, 0.8886], ["H", "2i", 0.4021, 0.107, 0.547], ["H", "2i", 0.407, 0.7755, 0.334], ["H", "2i", 0.447, 0.3607, 0.2913], ["H", "2i", 0.4978, 0.7501, 0.8153], ["H", "2i", 0.4798, 0.3422, 0.7377], ["Cl", "2i", 0.4219, 0.0409, 0.1806]], "relaxed_in": "r²SCAN+rVV10", "starting_structure": "a measured one from the Crystallography Open Database"}, "ground_state": {"method": "r²SCAN+rVV10", "program": "our DFT code", "energy_above_hull_meV_per_atom": 208, "band_gap_eV": 4.23, "magnetic_order_without_4f_moments": "none"}, "notes_on_the_results": {"notes": ["The remaining notes are on the crystal's structure and ground state.", "The crystal's relaxation moved far from the starting structure.", "Its volume ends 7% smaller and its cell's c ends 6% shorter than in the measured structure from which it began. The calculation leaves out thermal and zero-point expansion."]}, "run_times": {"this_property": ["Our DFT code, HSE06 single point with band energies (78 atoms, 8 k-points, bands at 4 k-points): 3.0 min on 32 vCPUs (AMD EPYC)."]}}